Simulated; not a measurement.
{"material": "amorphous SiO₂/largely crystalline HfO₂ with an oxide layer of 75% La and 25% Rb", "family": "dipole layers between amorphous silica and largely crystalline hafnia", "design": {"dopant": "Rb", "codopant": "La", "share": 75}, "added_cations_1e14_per_cm2": {"La": 5.44, "Rb": 1.81}, "method": "Learned potentials made this structure. NEP89 quenched the two films, and PET-MAD relaxed them, and then, with every mass set to 25 u, melted the middle of the stack at 5000 K, held it at 3200 K for 4.5 ps, cooled it to 1400 K in 9 ps and then to 100 K, and relaxed it. r²SCAN at 500 eV (PAW, Γ point, dipole correction) then relaxed it for up to 12 steps, towards 0.12 eV/Å. Atoms tagged 0 stayed where the potentials put them, and those tagged 2 moved as one body. The undoped stacks' and crystalline oxides' values were calculated beforehand in the DFT code, with the same PAW files. A threshold shift is the vacuum step of a blank, which is the same stack with a layer of HfO₂, less this stack's.", "check_against_measurements": "This method missed its check: for six elements, differences between mean shifts were 0.32 V off, where 0.25 was allowed and predicting no change gives 0.44. That supports a large change's direction, and not its size. The other quantities are unchecked. No measured shift was compared for Rb.", "limits": "There is no silicon channel, gate metal or fixed charge, and the layer was put at the interface by hand. The potentials have no explicit long-range electrostatics. PET-MAD's energies favour large dipoles more than r²SCAN's do, so it probably exaggerates differences between layers. The slab's free faces can set its gap. The melt's height is fixed by an assumed volume for each oxide, which the added thickness mostly repeats.", "note": "This is one small glass. Its step scatters from glass to glass by 0.6 to 1.2 V, depending on the layer, so only the mean of many is a prediction. A state's shares are as the DFT code divides it among the atoms, and another division would give other shares.", "zero_of_the_shifts": "The blank only adds HfO₂ to HfO₂, which should shift nothing, yet its vacuum step lies 0.26 ± 0.05 V from that of the stack with no layer, for an unknown cause. So the zero of these shifts is unsure by about that much, and those from the blank were mostly more negative than the measured ones.", "threshold_shift_of_all_cells_V": {"mean": -1.153, "standard_error": 0.085, "cells": 126, "mean_from_the_stack_with_no_layer": -0.885}, "r2SCAN": {"vacuum_step_hafnia_less_silica_eV": -0.133, "slab_gap_eV": 3.861, "highest_filled_state_shares": {"O": 0.95, "Si": 0.0, "Hf": 0.04, "Rb": 0.0, "La": 0.0}, "lowest_empty_state_shares": {"O": 0.2, "Si": 0.03, "Hf": 0.0, "Rb": 0.01, "La": 0.75}, "threshold_shift_V": -1.46, "largest_force_left_eV_per_angstrom": 0.08, "dopants": {"La": {"effective_coordination_number": 5.43, "oxygen_bond_angstrom": 2.461, "share_of_its_oxygens_on_Si": 0.34, "share_of_its_oxygens_on_Hf": 0.74}, "Rb": {"effective_coordination_number": 6.7, "oxygen_bond_angstrom": 3.015, "share_of_its_oxygens_on_Si": 0.87, "share_of_its_oxygens_on_Hf": 0.2}}, "Si_O_Si_bridges": 42, "oxygens_on_one_Si": 12, "O_O_bonds": 0}, "structure_from_the_learned_potentials": {"cell_angstrom": [10.5, 10.5, 30.0], "elements": "O O O Si O O Si O O Si Si Si O O Si Si O Si O Si O Si Si Si O O Si O Si O O O Si Si O O Si O O Si O O Si O O O O O O O O O O Si O Si Si O O Si O O O O O O O O Si O O O O O O O Hf Hf Hf Hf Hf Hf O Hf O Hf O O O O Hf O Hf O O O Hf O O Hf O O O O O O Hf Hf O O O O Hf Hf O O O O O O O O O O Hf O O O O O Hf Hf Hf Hf O Hf O Hf O O O O O Hf O Rb O Rb La La O O O O La O O O O La La La", "tags": "100100001000001110111101111100100010100001000010111100110001100001110101211222212111111212221122221122111111212121212111212221212211222212121221111111111111111111", "positions_angstrom": [[2.689, 1.334, 16.95], [1.394, 6.51, 7.662], [8.62, 4.161, 5.405], [10.187, 7.529, 11.306], [8.257, 10.079, 8.945], [5.277, 7.773, 5.877], [3.845, 8.242, 6.445], [9.301, 0.424, 6.843], [6.264, 2.281, 12.579], [4.896, 7.31, 9.155], [1.675, 0.043, 9.031], [8.517, 4.153, 8.533], [9.757, 8.275, 7.576], [2.667, 0.768, 7.994], [8.224, 9.991, 10.59], [7.348, 2.345, 11.365], [4.609, 0.34, 11.464], [6.628, 7.547, 6.731], [4.344, 6.011, 9.952], [3.328, 1.279, 11.151], [3.855, 2.324, 9.979], [8.107, 1.249, 15.531], [4.367, 3.67, 6.448], [5.644, 2.018, 14.075], [9.403, 9.001, 11.156], [0.34, 4.31, 11.029], [9.321, 4.758, 11.2], [9.226, 6.277, 11.87], [2.022, 5.938, 6.28], [6.277, 7.185, 8.298], [6.895, 9.46, 11.345], [3.202, 4.806, 6.313], [3.911, 0.792, 6.983], [8.727, 9.536, 7.494], [6.455, 2.53, 9.964], [3.847, 7.892, 8.049], [2.176, 5.295, 16.379], [3.892, 2.138, 6.025], [4.679, 3.568, 8.037], [0.535, 7.675, 8.383], [0.061, 2.708, 6.574], [8.341, 3.569, 11.844], [7.195, 4.681, 6.075], [7.486, 8.92, 6.663], [1.434, 8.998, 8.627], [0.747, 5.16, 5.563], [7.884, 1.204, 17.172], [3.81, 9.864, 6.202], [0.042, 7.061, 9.782], [8.317, 1.031, 11.178], [10.041, 10.05, 17.006], [2.051, 3.884, 15.48], [7.202, 4.192, 7.613], [10.064, 4.243, 6.225], [4.878, 8.539, 10.205], [5.28, 9.369, 11.498], [5.148, 2.332, 8.966], [7.341, 6.294, 6.014], [0.371, 0.977, 8.829], [3.408, 4.299, 14.556], [2.201, 0.237, 10.545], [2.702, 7.331, 5.69], [9.688, 4.899, 7.676], [8.979, 2.593, 8.65], [5.714, 4.137, 5.597], [1.029, 7.643, 12.14], [4.867, 8.612, 12.862], [8.377, 4.981, 9.873], [9.943, 1.676, 7.698], [6.13, 5.514, 17.368], [5.21, 1.019, 7.979], [5.161, 0.53, 14.312], [10.052, 0.872, 24.595], [1.835, 8.595, 17.918], [0.961, 3.317, 19.215], [1.303, 3.266, 22.579], [3.055, 4.683, 23.06], [1.303, 2.02, 24.167], [8.309, 7.265, 24.17], [6.971, 3.665, 17.075], [6.555, 4.684, 23.06], [8.331, 0.29, 20.51], [4.67, 9.857, 18.686], [8.44, 3.424, 20.366], [7.662, 10.219, 15.113], [7.394, 6.547, 16.088], [6.872, 4.709, 20.91], [8.314, 8.514, 22.588], [4.053, 8.493, 15.515], [1.304, 5.793, 22.78], [10.056, 9.929, 23.073], [1.306, 8.515, 22.587], [1.357, 1.903, 20.542], [5.271, 2.748, 17.952], [10.059, 8.561, 24.549], [3.054, 8.563, 24.543], [8.304, 2.018, 24.165], [3.052, 3.316, 24.535], [6.71, 7.301, 14.429], [0.503, 8.352, 16.499], [10.053, 3.314, 24.54], [4.804, 0.545, 22.776], [10.062, 9.68, 20.992], [7.953, 4.725, 15.698], [6.405, 8.453, 16.75], [2.996, 9.898, 21.01], [4.788, 8.842, 20.484], [8.091, 9.56, 17.205], [4.806, 5.797, 22.772], [3.207, 7.639, 19.877], [6.552, 3.314, 24.531], [2.852, 4.833, 20.9], [3.052, 9.931, 23.069], [5.756, 9.085, 14.758], [3.059, 6.12, 24.588], [1.143, 9.036, 14.826], [8.306, 0.541, 22.781], [0.342, 7.12, 19.802], [1.274, 0.437, 19.263], [3.393, 2.141, 19.989], [3.054, 0.875, 24.591], [2.278, 5.337, 17.975], [1.302, 0.543, 22.782], [4.802, 3.271, 22.576], [6.554, 9.932, 23.068], [6.589, 9.818, 21.049], [6.556, 6.121, 24.587], [5.975, 7.376, 19.802], [8.31, 3.266, 22.579], [8.307, 5.794, 22.776], [1.476, 8.884, 19.964], [3.99, 1.213, 18.334], [4.803, 2.021, 24.161], [4.807, 7.267, 24.166], [10.055, 6.119, 24.592], [10.056, 4.68, 23.064], [3.698, 5.552, 15.662], [1.306, 7.266, 24.171], [7.198, 1.885, 20.135], [6.557, 8.563, 24.54], [9.766, 1.839, 20.67], [4.805, 8.519, 22.584], [6.552, 0.874, 24.589], [1.234, 5.293, 19.862], [8.329, 3.908, 18.438], [6.29, 5.898, 12.182], [8.208, 9.319, 19.126], [0.338, 0.682, 12.976], [4.845, 4.062, 20.008], [0.539, 1.694, 17.137], [2.698, 2.311, 12.169], [6.882, 2.321, 15.141], [1.25, 6.476, 15.81], [3.134, 5.062, 13.159], [2.583, 7.645, 13.842], [4.578, 3.204, 14.453], [9.973, 4.807, 20.907], [8.984, 7.669, 16.706], [9.562, 1.743, 15.167], [2.619, 4.488, 10.952], [8.191, 7.238, 20.466], [4.22, 7.576, 17.66]]}, "structure_after_r2SCAN": {"cell_angstrom": [10.5, 10.5, 30.0], "elements": "O O O Si O O Si O O Si Si Si O O Si Si O Si O Si O Si Si Si O O Si O Si O O O Si Si O O Si O O Si O O Si O O O O O O O O O O Si O Si Si O O Si O O O O O O O O Si O O O O O O O Hf Hf Hf Hf Hf Hf O Hf O Hf O O O O Hf O Hf O O O Hf O O Hf O O O O O O Hf Hf O O O O Hf Hf O O O O O O O O O O Hf O O O O O Hf Hf Hf Hf O Hf O Hf O O O O O Hf O Rb O Rb La La O O O O La O O O O La La La", "tags": "100100001000001110111101111100100010100001000010111100110001100001110101211222212111111212221122221122111111212121212111212221212211222212121221111111111111111111", "positions_angstrom": [[3.0, 1.709, 16.78], [1.394, 6.51, 7.662], [8.62, 4.161, 5.405], [10.236, 7.552, 11.317], [8.257, 10.079, 8.945], [5.277, 7.773, 5.877], [3.845, 8.242, 6.445], [9.301, 0.424, 6.843], [6.276, 2.358, 12.506], [4.896, 7.31, 9.155], [1.675, 0.043, 9.031], [8.517, 4.153, 8.533], [9.757, 8.275, 7.576], [2.667, 0.768, 7.994], [8.268, 10.012, 10.586], [7.382, 2.38, 11.32], [4.627, 0.342, 11.459], [6.628, 7.547, 6.731], [4.362, 6.011, 9.947], [3.347, 1.273, 11.153], [3.866, 2.31, 9.972], [8.391, 1.601, 15.377], [4.367, 3.67, 6.448], [5.798, 2.176, 14.064], [9.453, 9.029, 11.14], [0.355, 4.341, 10.959], [9.346, 4.793, 11.174], [9.26, 6.302, 11.856], [2.022, 5.938, 6.28], [6.277, 7.185, 8.298], [6.936, 9.481, 11.305], [3.202, 4.806, 6.313], [3.911, 0.792, 6.983], [8.727, 9.536, 7.494], [6.477, 2.545, 9.92], [3.847, 7.892, 8.049], [2.474, 5.615, 16.357], [3.892, 2.138, 6.025], [4.679, 3.568, 8.037], [0.535, 7.675, 8.383], [0.061, 2.708, 6.574], [8.38, 3.593, 11.803], [7.195, 4.681, 6.075], [7.486, 8.92, 6.663], [1.434, 8.998, 8.627], [0.747, 5.16, 5.563], [8.219, 1.579, 17.024], [3.81, 9.864, 6.202], [0.067, 7.072, 9.788], [8.342, 1.058, 11.151], [10.4, 10.419, 16.813], [2.217, 4.15, 15.56], [7.202, 4.192, 7.613], [10.064, 4.243, 6.225], [4.886, 8.549, 10.196], [5.333, 9.386, 11.471], [5.148, 2.332, 8.966], [7.341, 6.294, 6.014], [0.371, 0.977, 8.829], [3.544, 4.436, 14.545], [2.221, 0.236, 10.536], [2.702, 7.331, 5.69], [9.688, 4.899, 7.676], [8.979, 2.593, 8.65], [5.714, 4.137, 5.597], [1.066, 7.684, 12.159], [5.006, 8.664, 12.864], [8.383, 5.011, 9.853], [9.943, 1.676, 7.698], [6.472, 5.832, 17.233], [5.21, 1.019, 7.979], [5.367, 0.687, 14.364], [10.501, 1.261, 24.501], [2.196, 8.95, 17.856], [1.397, 3.727, 19.116], [1.752, 3.655, 22.485], [3.504, 5.072, 22.967], [1.752, 2.409, 24.073], [8.758, 7.654, 24.076], [7.308, 3.969, 16.963], [7.004, 5.073, 22.966], [8.737, 0.716, 20.401], [5.046, 10.207, 18.557], [8.871, 3.849, 20.269], [7.985, 10.558, 14.975], [7.793, 6.851, 15.991], [7.325, 5.127, 20.823], [8.763, 8.903, 22.494], [4.37, 8.578, 15.478], [1.754, 6.182, 22.686], [10.505, 10.318, 22.979], [1.755, 8.904, 22.493], [1.769, 2.292, 20.435], [5.618, 3.011, 17.832], [10.508, 8.95, 24.456], [3.503, 8.952, 24.449], [8.753, 2.407, 24.071], [3.502, 3.704, 24.442], [7.115, 7.578, 14.317], [0.878, 8.694, 16.452], [10.502, 3.703, 24.447], [5.253, 0.934, 22.683], [10.476, 10.083, 20.883], [8.285, 5.015, 15.574], [6.783, 8.75, 16.63], [3.434, 10.29, 20.915], [5.218, 9.252, 20.38], [8.458, 9.912, 17.054], [5.255, 6.186, 22.678], [3.622, 8.012, 19.828], [7.001, 3.703, 24.437], [3.329, 5.157, 20.812], [3.501, 10.32, 22.976], [6.017, 9.258, 14.72], [3.508, 6.509, 24.495], [1.515, 9.282, 14.734], [8.755, 0.93, 22.687], [0.754, 7.505, 19.744], [1.702, 0.824, 19.153], [3.783, 2.444, 19.876], [3.503, 1.264, 24.498], [2.709, 5.764, 17.93], [1.751, 0.932, 22.688], [5.251, 3.66, 22.483], [7.003, 10.321, 22.975], [7.029, 10.19, 20.949], [7.005, 6.51, 24.494], [6.406, 7.809, 19.637], [8.759, 3.654, 22.485], [8.756, 6.183, 22.683], [1.891, 9.269, 19.886], [4.279, 1.518, 18.186], [5.252, 2.41, 24.067], [5.256, 7.656, 24.073], [10.504, 6.508, 24.499], [10.505, 5.07, 22.971], [3.944, 5.746, 15.523], [1.755, 7.655, 24.078], [7.565, 2.331, 20.14], [7.006, 8.952, 24.447], [10.172, 2.239, 20.501], [5.254, 8.908, 22.491], [7.001, 1.263, 24.496], [1.7, 5.685, 19.822], [8.67, 4.238, 18.323], [6.366, 5.932, 12.313], [8.622, 9.795, 18.978], [0.371, 0.674, 12.962], [5.335, 4.208, 20.004], [0.858, 2.094, 16.996], [2.719, 2.305, 12.169], [7.099, 2.611, 14.996], [1.524, 6.768, 15.784], [3.204, 5.122, 13.125], [2.801, 7.792, 13.776], [4.694, 3.329, 14.42], [10.417, 5.187, 20.818], [9.363, 8.002, 16.652], [9.827, 2.147, 15.008], [2.637, 4.472, 10.981], [8.637, 7.685, 20.368], [4.657, 7.775, 17.667]]}, "run_times": ["melt and quench of 2 cells with the learned potential PET-MAD, 64 runs (162 atoms): 1,971 to 5,144 s each on 4 vCPUs (AMD EPYC, Intel Xeon).", "r²SCAN relaxation, 126 runs (162 atoms): 99 to 1,410 s each on 16 vCPUs (AMD EPYC, Intel Xeon).", "HSE06 single point, 4 runs (162 atoms): 381 to 1,614 s each on 16 vCPUs (AMD EPYC, Intel Xeon)."]}